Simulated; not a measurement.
{"material": "Ca2MgPd2", "structure_type": "space group Immm", "space_group": "Immm (71)", "method": "Plane-wave PAW DFT, on a perfect, fully ordered crystal. r²SCAN, PBEsol and RPBE each relaxed it at 0 K within its space group, and searched its primitive cell for a lower electronic or magnetic state. Each keeps its own lattice. The main method is r²SCAN, whose lattice and moments any further method takes, with no such search. Spin–orbit coupling is left out unless it's named. The linearised Boltzmann equation was solved with harmonic phonons and their couplings from density-functional perturbation theory. It leaves out thermal expansion, anharmonicity, defects, and scattering by other electrons or by spins. A mean resistivity is that of the mean conductivity. A mean free path is the Fermi surface's ρλ over the resistivity, unless it's weighted by the current.", "lab_check": "This method missed its lab check. At room temperature the main method differed from the measured phonon-limited resistivities of 10 compounds by a factor of 1.6 on average (7 too low). Studies of one compound can differ by 70%. It differed from 16 less certain values, most of which include defects' resistance, by a factor of 1.9 on average (15 too low).", "conventional_cell_by_method": {"r²SCAN": {"a_A": 4.3127, "b_A": 5.9054, "c_A": 8.886}, "PBEsol": {"a_A": 4.3084, "b_A": 5.8289, "c_A": 8.7774}, "RPBE": {"a_A": 4.3957, "b_A": 6.0339, "c_A": 9.078}}, "primitive_cell_in_r²SCAN": {"vectors_A": [[-2.1563, 2.9527, 4.443], [2.1563, -2.9527, 4.443], [2.1563, 2.9527, -4.443]], "fractional_sites": [["Ca", 0.3005, 0.3005, 0.0], ["Ca", 0.6995, 0.6995, 0.0], ["Mg", 0.0, 0.5, 0.5], ["Pd", 0.2649, 0.0, 0.2649], ["Pd", 0.7351, 0.0, 0.7351]]}, "by_method": {"r²SCAN": {"resistivity_uohm_cm": {"295 K": {"along a": 6.04, "along b": 7.13, "along c": 8.78, "mean": 7.15}, "373 K": {"along a": 7.72, "along b": 9.12, "along c": 11.3, "mean": 9.15}, "673 K": {"along a": 14.0, "along b": 16.6, "along c": 20.8, "mean": 16.7}}, "at_295_K": {"mean_free_path_nm": {"along a": 21.1, "along b": 19.4, "along c": 19.7}, "current_weighted_mean_free_path_nm": {"along a": 21.8, "along b": 20.5, "along c": 21.6}}, "on_the_0_K_Fermi_surface": {"electron_phonon_coupling": 0.169, "transport_coupling": {"along a": 0.161, "along b": 0.173, "along c": 0.163}, "log_mean_phonon_meV": 13.9, "squared_plasma_energy_eV2": {"along a": 30.1, "along b": 27.6, "along c": 21.2}}}, "PBEsol": {"resistivity_uohm_cm": {"295 K": {"along a": 5.69, "along b": 6.69, "along c": 8.24, "mean": 6.72}, "373 K": {"along a": 7.27, "along b": 8.56, "along c": 10.6, "mean": 8.6}, "673 K": {"along a": 13.1, "along b": 15.5, "along c": 19.5, "mean": 15.6}}, "at_295_K": {"mean_free_path_nm": {"along a": 22.2, "along b": 20.4, "along c": 21.0}, "current_weighted_mean_free_path_nm": {"along a": 22.9, "along b": 21.6, "along c": 23.1}}, "on_the_0_K_Fermi_surface": {"electron_phonon_coupling": 0.153, "transport_coupling": {"along a": 0.146, "along b": 0.157, "along c": 0.144}, "log_mean_phonon_meV": 14.0, "squared_plasma_energy_eV2": {"along a": 28.7, "along b": 26.5, "along c": 19.6}}}, "RPBE": {"resistivity_uohm_cm": {"295 K": {"along a": 5.73, "along b": 6.5, "along c": 8.07, "mean": 6.63}, "373 K": {"along a": 7.31, "along b": 8.3, "along c": 10.4, "mean": 8.48}, "673 K": {"along a": 13.2, "along b": 15.1, "along c": 19.1, "mean": 15.4}}, "at_295_K": {"mean_free_path_nm": {"along a": 23.3, "along b": 22.1, "along c": 22.1}, "current_weighted_mean_free_path_nm": {"along a": 23.9, "along b": 23.4, "along c": 24.1}}, "on_the_0_K_Fermi_surface": {"electron_phonon_coupling": 0.149, "transport_coupling": {"along a": 0.138, "along b": 0.144, "along c": 0.138}, "log_mean_phonon_meV": 13.4, "squared_plasma_energy_eV2": {"along a": 27.3, "along b": 25.3, "along c": 19.6}}}, "r²SCAN with spin–orbit coupling": {"resistivity_uohm_cm": {"295 K": {"along a": 6.15, "along b": 7.32, "along c": 8.88, "mean": 7.28}, "373 K": {"along a": 7.85, "along b": 9.36, "along c": 11.4, "mean": 9.32}, "673 K": {"along a": 14.2, "along b": 17.0, "along c": 21.0, "mean": 17.0}}, "at_295_K": {"mean_free_path_nm": {"along a": 20.8, "along b": 18.8, "along c": 19.6}, "current_weighted_mean_free_path_nm": {"along a": 21.5, "along b": 19.9, "along c": 21.4}}, "on_the_0_K_Fermi_surface": {"electron_phonon_coupling": 0.17, "transport_coupling": {"along a": 0.162, "along b": 0.175, "along c": 0.164}, "log_mean_phonon_meV": 13.9, "squared_plasma_energy_eV2": {"along a": 29.8, "along b": 27.2, "along c": 21.1}}}}, "mean_resistivity_at_295_K": {"range_across_methods_as_percent_of_their_mean": 9.4, "over_copper's_in_the_same_functional": {"r²SCAN": 4.31, "PBEsol": 4.14, "RPBE": 3.55, "r²SCAN with spin–orbit coupling": 4.39}}, "convergence_in_r²SCAN_at_295_K": {"meshes": {"electrons": [16, 16, 16], "phonons": [4, 4, 4], "scattering": [16, 16, 16]}, "compared_with": "only a scattering mesh of half the divisions", "largest_change_of_the_resistivity_along_an_axis_percent": -0.6}, "run_times": ["r²SCAN relaxation of the crystal, with a search for lower electronic states, in the DFT code (5 atoms): 639 s on 32 vCPUs (Intel Xeon).", "PBEsol relaxation of the crystal, with a search for lower electronic states, in the DFT code (5 atoms): 456 s on 32 vCPUs (Intel Xeon).", "RPBE relaxation of the crystal, with a search for lower electronic states, in the DFT code (5 atoms): 270 s on 32 vCPUs (AMD EPYC).", "r²SCAN phonons and phonon-limited resistivity, in the DFT code, 2 runs (5 atoms): 142 to 148 s each on one H100.", "PBEsol phonons and phonon-limited resistivity, in the DFT code (5 atoms): 102 s on one H100.", "RPBE phonons and phonon-limited resistivity, in the DFT code, 2 runs (5 atoms): 89 to 98 s each on one H100.", "r²SCAN with spin–orbit coupling phonons and phonon-limited resistivity, in the DFT code (5 atoms): 10,422 s on 32 vCPUs (AMD EPYC).", "PBEsol phonons and phonon-limited resistivity, in the DFT code (5 atoms): 1,517 s on 32 vCPUs (Intel Xeon).", "r²SCAN with spin–orbit coupling phonons and phonon-limited resistivity, in the DFT code (5 atoms): 664 s on one H100."]}